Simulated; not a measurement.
{"fragment": "Al(CH3)2", "formula": "AlC2H6", "covered_by": "PF3*, 3 in the cell, or 2.9 a nm²", "face": "IrAl(110)", "about": "Part of a network of reactions for the thermal atomic layer deposition of IrAl on itself. The slab was cut from the crystal at rev-vdW-DF2's lattice (a = 3.006 Å), and is 6.5 Å thick, with its lowest 50% of atoms held and Al and Ir outermost. In rev-vdW-DF2 it had the lowest surface energy, by only 1 to 3%, of 8 endings of 5 low-index faces that aren't polar, each in its smallest cell, at chemical potentials midway between those of the film's equilibria with its two neighbouring solids. In rev-vdW-DF2's tests of this slab with Cl, CO and an adatom, a finer k-mesh than the energies' moved an energy of adsorption by up to 0.04 eV (2.2%), a wider cell (where the site was the same) by 0.02 eV (1.0%), and more held layers by 0.08 eV (4.1%), where the percentages are of those energies' mean size.", "method": "Plane-wave PAW DFT in our DFT code. rev-vdW-DF2 made the structures and vibrations, from starts that learned potentials proposed, and r²SCAN+rVV10, optB88-vdW and RPBE are single points on those structures. optB88-vdW is close kin to rev-vdW-DF2, so their agreement shows little. RPBE has no dispersion, so it binds large fragments too weakly, to the slab and to each other. A star marks what is adsorbed. Energies are electronic, with no zero-point energy unless they say so. PET-MAD ran with D3 dispersion. The slab is Al32Ir32, with its lowest 32 atoms held, in a cell of 1.02 nm² by 25 Å, with a dipole correction. Its k-mesh is 2×2 shifted for structures and 3×3 for energies, which are extrapolated from a Gaussian smearing of 0.2 eV. Each energy had a search for lower electronic states. rev-vdW-DF2's also tested for a magnet, and the other methods have spin only where it found one. In a bond or a structure the slab's atoms are marked (s) and the layer's (l), and z is from the slab's highest atom under the layer alone. Atoms count as bonded within 1.22 times the sum of their covalent radii plus 0.1 Å, and hollows of different stacking aren't told apart. Wavenumbers are with the slab held still, so by the reduced mass the stretch of a bond to one of its atoms is too low, by up to about half where that atom is much the lighter. The layer is held still too, so the stretch of a heavy atom's bond to one of its light atoms can be several times too low. The layer's copies are spectators, and whatever the equation names is added to them. Every structure has that same count, which stay whole on the slab but are arranged anew, and its energy is taken against the layer alone, as its own search arranged it, which needn't be the lowest way. What is added can squeeze the spectators into the rest of a small cell, which can cost more than on a wide face at this coverage. Only a metal atom that is added, bare or in a complex, may bond to spectators, and not if one of its ligands is their like. Any other bond to one counts as another species, and so as another step. Whether such a layer would form, or last at a process's temperature, isn't tested here.", "the_layer_alone_in_rev-vdW-DF2": {"copies_by_their_bonds": {"P to 1 Ir": 3}}, "known_errors": ["Against 9 binding energies of H, O and small molecules on Ru, Rh and Ir, derived from measurements, the mean absolute error was 0.33 eV (29% of the mean size) in rev-vdW-DF2, 0.49 (43%) in r²SCAN+rVV10, 0.33 (29%) in optB88-vdW and 0.29 (25%) in RPBE. In rev-vdW-DF2, all of them were too strong. RPBE's error is mostly that of NH₃ and two alkanes, which it binds too weakly or not at all. In rev-vdW-DF2, 7 differences between them of over 0.2 eV (0.61 on average) were 25% off, and 100% had the right sign. So rev-vdW-DF2 missed our pass mark (0.2 eV and 25%, with differences under 50% off and 85% right in sign). Trends between faces are barely tested. No measured case had a halogen, a precursor or a large ligand, or was on Mo or a compound.", "In all 26 whole reactions that were checked against tabulated enthalpies (of metal halides, carbonyls and RuO₄), all four methods put the way from the gaseous precursor to the film too far uphill, by a mean 1.6 to 1.9 eV a molecule (47% to 57% of the mean size). Their spread doesn't show this error, and how it's shared among the steps is unknown.", "That check is of clean faces. Among spectators only two values were checked, water's binding among O on Ru and CO's barrier to burning among O on Rh (with 0.44 of a layer, against the measured 0.5), and the mean absolute error was 0.18 eV (20% of the mean size) in rev-vdW-DF2, 0.33 (37%) in r²SCAN+rVV10, 0.18 (21%) in optB88-vdW and 0.27 (30%) in RPBE. These are too few for a pass.", "A lower arrangement may exist. A fragment that is no step's reactant has seldom had such a start.", "Of 161 random states and tops on covered faces, a search twice as long from another seed found one lower by over 0.1 eV for 29 (18%), by 1.12 eV at most, and only a higher one for 25. It found one for 1 of the 2 that had none.", "In 14 random cases with no spin in the narrower cells, VASP's r²SCAN+rVV10 gave the saddles' heights over their two ends within 0.008 eV of this program's on average (1.0% of their mean size), and 0.04 eV at worst."], "search": "The learned potential PET-MAD relaxed 72 starts, and then 32 changes to the lowest. Some were set aside, as a spectator broke up (13 starts); it broke up (1 start). Another learned potential relaxed the lowest again. DFT relaxed 5 of the proposed structures.", "reaction": "Al(solid) + 2 CH4(g) → Al(CH3)2* + H2(g)", "its_energy_eV": {"covered": {"rev-vdW-DF2": -0.43, "r²SCAN+rVV10": -0.57, "optB88-vdW": -0.53, "RPBE": 0.55, "range": "1.12 eV, 215% of their mean size (0.14 eV without RPBE)", "signs": "differ, but only by RPBE's"}, "clean": {"rev-vdW-DF2": -0.48, "r²SCAN+rVV10": -0.64, "optB88-vdW": -0.54, "RPBE": 0.26}}, "rise_from_the_clean_face_eV": {"rev-vdW-DF2": 0.05, "r²SCAN+rVV10": 0.07, "optB88-vdW": 0.0, "RPBE": 0.29, "range": "0.29 eV, 283% of their mean size (0.07 eV without RPBE)", "signs": "too near zero to tell"}, "in_rev-vdW-DF2": {"bonded": "Al to 2 Al and 2 Ir; C to 1 Ir", "bonded_on_the_clean_face": "Al to 2 Al and 2 Ir; C to 1 Ir", "bonds_to_the_slab_Å": {"Al1–Ir(s)": [2.39, 2.59], "Al1–Al(s)": [2.97, 2.97], "C2–Ir(s)": [2.23]}, "own_bonds_Å": {"C2–H3": 1.1, "C2–H4": 1.1, "C2–H5": 1.1, "Al1–C6": 1.95, "C6–H7": 1.1, "C6–H8": 1.1, "C6–H9": 1.1}, "bader_charge_e": 1.09, "bader_charges_e": {"Al1": 2.0, "C2": -0.28, "H3": 0.0, "H4": 0.0, "H5": 0.03, "C6": -0.72, "H7": 0.02, "H8": 0.02, "H9": 0.02}, "work_function_eV": {"the_layer_alone": 5.23, "with_it": 4.8}, "wavenumbers_cm-1": "58 86 100 148 174 180 210 246 277 411 644 652 672 738 775 1183 1212 1392 1397 1400 1437 2896 2946 2948 2993 3024 3034", "to_the_nearest_spectators_Å": ["Al1–F(l) 3.30", "Al1–F(l) 3.30", "Al1–P(l) 4.25"], "structure_Å": "Al1 0.00 0.00 1.90; C2 -1.47 -2.07 2.20; H3 -2.04 -1.33 2.77; H4 -0.58 -2.36 2.77; H5 -2.11 -2.97 2.16; C6 0.12 0.17 3.84; H7 0.74 1.05 4.11; H8 -0.87 0.31 4.30; H9 0.58 -0.72 4.29; Al(s) -1.93 1.00 -0.12; Al(s) 1.58 -1.49 -0.12; Ir(s) 0.69 0.97 -0.17; Ir(s) -1.06 -1.50 0.08; F(l) -2.24 2.18 2.95; F(l) 2.81 -1.38 2.95; P(l) 2.45 3.46 2.17"}, "notes_on_the_results": {"doubts": ["Al(CH3)2* is 0.16 eV higher in rev-vdW-DF2 in the lowest pose found with no bond past the usual limit."]}, "run_times": ["a search for a fragment's layers with the learned potential PET-MAD (96 atoms): 1,671 s on 16 vCPUs (AMD EPYC).", "anneals by molecular dynamics, and relaxations with a learned potential, and not DFT (76 atoms): 103 s on one shared H100.", "relaxations with a learned potential, and not DFT, 2 runs (76 to 85 atoms): 1 to 2 s each on one shared H100.", "rev-vdW-DF2 relaxation of a slab in our DFT code, 10 runs (76 to 85 atoms): 43 to 217 s each on 16 vCPUs (AMD EPYC, Intel Xeon).", "rev-vdW-DF2 single point on a slab in our DFT code, with a search for lower electronic states, 4 runs (76 to 85 atoms): 69 to 308 s each on 16 vCPUs (AMD EPYC, Intel Xeon).", "a search for a fragment's poses with the learned potential PET-MAD (73 atoms): 284 s on 16 vCPUs (AMD EPYC).", "a search for a fragment's poses among spectators with the learned potential PET-MAD (85 atoms): 291 s on 16 vCPUs (Intel Xeon).", "r²SCAN+rVV10 single point on a slab in our DFT code, with a search for lower electronic states, 2 runs (76 to 85 atoms): 301 to 322 s each on 16 vCPUs (Intel Xeon).", "optB88-vdW single point on a slab in our DFT code, with a search for lower electronic states, 2 runs (76 to 85 atoms): 38 to 57 s each on 16 vCPUs (AMD EPYC, Intel Xeon).", "RPBE single point on a slab in our DFT code, with a search for lower electronic states, 2 runs (76 to 85 atoms): 33 to 50 s each on 16 vCPUs (AMD EPYC, Intel Xeon).", "rev-vdW-DF2 force constants of an adsorbate by finite differences in our DFT code, 2 runs (85 atoms): 390 to 825 s each on 16 vCPUs (AMD EPYC, Intel Xeon)."]}